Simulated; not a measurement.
{"formula": "RhPBr2", "space_group": "P3m1", "property": "relaxed structure and formation energy", "method": {"name": "r²SCAN+rVV10", "program": "dft", "known_error": "On layered crystals in our tests, it missed measured formation enthalpies by 0.08 eV per atom and volumes by 1.9% on average. Its competing phases and elements may have used any of our builds. Put on one zero, their energies agreed within 0.13 meV per atom in nine of ten, but about one magnetic run in fifty ended in another state."}, "notes": ["A learned potential took the relaxation's first steps, and DFT finished it. No distortion of lower symmetry was looked for, except any that an order of spins or orbitals brings, so the crystal may be unstable against one.", "The hull is built from a list of measured and predicted phases of these elements, in the same method. Most of those were relaxed by a learned potential and then loosely by DFT, which in a few left the potential's cell as it was.", "In our tests the cohesive energies of 22 transition metals missed by 0.4 eV per atom on average, and a compound carries its elements' errors in proportion.", "A label such as Br1 counts that element's sites, in the structure's order.", "The formation energy is relative to fcc Rh, black P (measured enthalpies usually start from red P or else from white P, which lies higher) and solid Br₂.", "Our list of phases has no other structure of this formula, so none was compared.", "In our tests on compounds of Rh, Ir, Pd, Pt or Au with oxygen or a halogen, the gap in r²SCAN+rVV10 was typically 30 to 50% narrower than HSE06's, which may itself be too wide."], "values": {"formation_energy_eV_per_atom": -0.647, "energy_above_hull_meV_per_atom": 0, "cohesive_energy_eV_per_atom": 3.73, "band_gap_eV": 1.27, "gap_is_direct": false, "least_direct_gap_eV": 1.91, "density_g_per_cm3": 5.57, "volume_Å3_per_atom": 21.88, "magnetic_order": "none", "dimensions_of_bonding": 2, "is_polar": true, "nearest_neighbours_Å": {"P–Br": 2.19, "Rh–P": 2.29, "Rh–Br": 2.67}, "neighbours": {"Rh": "3 P at 2.29 Å and 3 Br at 2.67 Å [RhP₃Br₃ octahedron, angles 83 to 102°]", "P": "1 Br at 2.19 Å and 3 Rh at 2.29 Å", "Br1": "1 P at 2.19 Å", "Br2": "3 Rh at 2.67 Å"}, "shortest_distances_of_other_pairs_Å": {"Rh–Rh": 3.55}, "lowest_mixture_of_other_formulas": [{"formula": "RhBr3", "space_group": "C2/m", "share_of_atoms": 0.556, "formation_energy_eV_per_atom": -0.563, "structure_is_from": "the Materials Project"}, {"formula": "RhP2", "space_group": "P2_1/c", "share_of_atoms": 0.333, "formation_energy_eV_per_atom": -0.748, "structure_is_from": "the Materials Project"}, {"formula": "PBr3", "space_group": "Pnma", "share_of_atoms": 0.111, "formation_energy_eV_per_atom": -0.396, "structure_is_from": "the Materials Project"}], "energy_above_that_mixture_meV_per_atom": -40}, "structure": {"cell": {"a": 3.552, "c": 8.013}, "sites": [["Rh", "1a", 0, 0, 0], ["P", "1b", "1/3", "2/3", 0.127], ["Br", "1b", "1/3", "2/3", 0.3997], ["Br", "1c", "2/3", "1/3", 0.7862]], "relaxed_in": "r²SCAN+rVV10", "before_relaxation": {"source": "a calculated one from the Alexandria database", "space_group": "P3m1", "cell": {"a": 3.606, "c": 8.455}, "sites": [["Rh", "1a", 0, 0, 0], ["P", "1b", "1/3", "2/3", 0.12], ["Br", "1b", "1/3", "2/3", 0.3808], ["Br", "1c", "2/3", "1/3", 0.7983]]}}, "notes_on_the_results": {"notes": ["Through its 3 Br, Rh shares corners with 6 Rh (Rh–Br–Rh 83°). That count leaves out P.", "The strongest bonds, judged by their lengths, form layers, and the shortest contact between those is Br–Br at 3.71 Å.", "No moments survive from a start with parallel spins.", "The band gap is indirect, from A to H. The least direct gap lies at H."]}, "run_times": {"relaxation_and_ground_state": ["The learned potential PET-MAD, first guess at the structure, which DFT may not use (4 atoms): 12 s on 4 vCPUs (AMD EPYC).", "r²SCAN+rVV10 single point (4 atoms, 144 k-points, spin-polarised): 10 s on 4 vCPUs (Intel Xeon Platinum 8259CL).", "r²SCAN+rVV10 relaxation, 2 runs (4 atoms): 7 s (144 k-points, 7 steps) and 7 s (540 k-points, 2 steps) on 4 vCPUs.", "r²SCAN+rVV10 single point with band energies, 2 runs (4 atoms, 144 k-points): 3 s (bands at 6 k-points) and 8 s (bands at 71 k-points) on 4 vCPUs (AMD EPYC).", "Together these used 3.1 vCPU-minutes."]}}